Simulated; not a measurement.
{"formula": "RbVBr3", "space_group": "P-3c1", "property": "orbital make-up of the electronic states", "method": {"name": "r²SCAN+U+rVV10 (U = 1 eV on V), with Löwdin's projections of the states", "program": "our DFT code", "known_error": "In our tests on eleven compounds of Cr to Ni, VASP's U, which acts on other orbitals than our DFT code's, gave the d states 1 to 9 points more of the valence edge, in one made the lowest empty state another band's, and moved the d states' centre up by up to 0.4 eV and the anion's p down by up to 0.6 in the five where those were compared, while another choice of orbitals often changes a share by 10 to 60% of itself."}, "notes": ["Our DFT code projects the states on free atoms' orbitals, made orthogonal by Löwdin's method, and our own script averages over energy, so counts and shares are approximate.", "A shell's centre is the mean energy of the middle 80% of its filled states, over all its element's atoms, and its marks are the means around their 10% and 90% points. Its count includes its share of the bonds, so a formally empty shell has one too.", "Energies are from the valence-band top, and states are counted down to −17 eV. A shell may have gaps between its marks, so its centre is a mean and needn't be a level. Weight in a distant band can pull a mark far out, and the centre too.", "The U lowers the filled states of the shell that it acts on and raises the empty ones, so these figures depend on its size.", "The shares of the highest filled and the lowest empty state are means over any states that are degenerate with them. Those within 0.3 eV can differ, since a flatter band nearby can outweigh that state.", "The rest of the states lies in shells that aren't named, such as most elements' outer s, or in no orbital, as between the atoms. Most metals' empty p shells aren't projected on, so their neighbours' counts and shares take in part of that weight.", "These states are calculated without spin–orbit coupling, which would split Br 4p and Rb 4p.", "The remaining notes are on the crystal's structure and ground state.", "In our tests on five chlorides and bromides, the gap in r²SCAN with a U was up to 1.5 eV too narrow.", "r²SCAN+U+rVV10 can choose the wrong magnetic order, or give one to a crystal that really has none."], "structure": {"cell": {"a": 12.775, "c": 6.285}, "sites": [["Rb", "6f", 0.3324, 0, 0.25], ["V", "2b", 0, 0, 0], ["V", "4d", "1/3", "2/3", 0.0387], ["Br", "6f", 0.8343, 0, 0.25], ["Br", "12g", 0.1675, 0.5012, 0.7892]], "relaxed_in": "r²SCAN+U+rVV10 (U = 1 eV on V)", "starting_structure": "a calculated one from the Materials Project"}, "values": {"filled_shells": {"Rb 4p": {"electrons_per_atom": 6.0, "centre_eV": -10.8, "lower_mark_eV": -10.8, "upper_mark_eV": -10.8}, "V 3d": {"electrons_per_atom": 3.7, "centre_eV": -0.92, "lower_mark_eV": -3.7, "upper_mark_eV": -0.1}, "Br 4p": {"electrons_per_atom": 5.6, "centre_eV": -2.96, "lower_mark_eV": -4.3, "upper_mark_eV": -1.8}}, "shares_within_0.3_eV_of_the_valence_band_top_percent": {"V 3d": 84, "Br 4p": 15, "the rest": 1}, "shares_within_0.3_eV_of_the_conduction_band_bottom_percent": {"V 3d": 79, "Br 4p": 13, "the rest": 7}, "shares_of_the_highest_filled_state_percent": {"V 3d": 79, "Br 4p": 21}, "shares_of_the_lowest_empty_state_percent": {"V 3d": 79, "Br 4p": 12, "the rest": 9}}, "ground_state": {"method": "r²SCAN+U+rVV10", "program": "our DFT code", "energy_above_hull_meV_per_atom": 0, "magnetic_order": "antiferromagnetic"}, "notes_on_the_results": {"notes": ["The highest energy at which Rb 4p holds most of the states is −10.75 eV, and the next band begins 5.50 eV above that."]}, "run_times": {"this_property": ["Our DFT code, r²SCAN+U+rVV10 single point with density of states (30 atoms, 36 k-points, 225-point k-mesh for the density of states, spin-polarised): 2.6 min on 16 vCPUs (AMD EPYC)."]}}